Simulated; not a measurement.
{"what": "The least recoil energy that knocks Cl off a surface, as in sputtering and in the ion step of plasma atomic layer etching", "surface": "bare TiN(100), then modified (N replaced by 3 Cl: 2 in the cell, or 2.8 per nm²)", "kick": "It's given to the Cl atom, along the outward normal.", "series": "Other records change the material, its ending, the modifier, its coverage, the kicked atoms or the angle.", "method": "Born–Oppenheimer molecular dynamics in plane-wave PAW DFT, with r²SCAN in VASP, a cutoff of 400 eV and no dipole correction. It has a shifted 2×2 mesh, Gaussian smearing of 0.2 eV, whose free energy it follows, and the PAW files Cl, N and Ti_pv.", "search": "The kicked atoms are given one common velocity, and the rest start still, at 0 K. Velocity Verlet moves them on VASP's forces, with no thermostat and a time step that keeps each move under about 0.1 Å. As bonds stretch, the electrons are solved again from spin-polarised starts, and a lower state is taken. A trial near the threshold then goes back to about where that state became the lower. The energy that it still gains is added to the outward motion of the kicked atoms and their ligands. A trial ends once the leading atom has turned back, or has come clear, with whatever it carries, by 2.5 Å more than the covalent radii's sum and at least 4 Å, or by 0.8 Å less once it's over the whole slab and pulled by under 0.2 eV/Å. One that does neither in 1.6 ps or 700 steps, or that nears the slab's next image, counts as not leaving. One that is clear counts as leaving if it has energy to spare. That is its kinetic energy along the normal, less the binding that remains and the numerical drift of the total energy, of which a hot molecule, or one with atoms that weren't kicked, is charged only its rise's share. The binding comes from the slab and the fragment calculated apart, each neutral and as it stands. Kicks are tried until one that takes it off and one that doesn't lie within 6%. That assumes that a stronger kick never does less, which can fail where the atom runs into others or can take them with it. Where that seemed likely, a weaker kick was tried too.", "limits": "This is one site and one direction, and counts only the first flight. What leaves is taken to be neutral, and the electrons stay in their lowest state that was found. Their total spin is free to change, which a real flight may be too quick for, and would then cost more. There are no vibrations, which would spread the threshold, and no spin–orbit coupling, which would lower it for a heavy open-shell atom. It isn't the ion energy at which sputtering begins, since an ion passes on only part of its energy, and that has to be turned outwards.", "check_against_measurements": "Three thresholds in r²SCAN were checked against electron-beam damage. A threshold's largest part is the energy to free an atom, which was checked by 24 elements' cohesive energies, without zero-point or spin–orbit terms. In r²SCAN those are a mean of 0.36 eV (6%) off, and the differences between elements 0.51 eV (25%), of which 94% have the right sign. The three thresholds meet the marks that were set beforehand, and those differences miss theirs, of 20%. Neither check has a surface of this sort, so it's unchecked.", "slab": "Ti₃₂Cl₆N₃₀, over 71 Å². The slab was cut from the bulk crystal, with 4 atomic layers. The lowest 2 are held at the bulk's places. The modified layer is the lowest, in r²SCAN+rVV10 in our DFT code, of those that learned potentials proposed after 7,235 trial structures. A plasma leaves a layer that is less ordered, and often thicker. Its lattice is r²SCAN+rVV10's, from our DFT code. Its free atoms were relaxed in r²SCAN in VASP, to a largest force of 0.03 eV/Å.", "threshold_in_r²SCAN": {"eV": 5.09, "between_eV": [4.823, 5.088], "found": "where the spare energy vanishes, by interpolation", "the_Cl_leaves_just_above_it_as": "Cl", "ratio_to_the_frozen_removal_energy": 1.05}, "doubts": ["Some of these results are doubtful; see the notes after them."], "the_kicked_atoms": {"about": "In r²SCAN, before the kick. Bonds are judged by distance, up to 1.25 times the covalent radii's sum, but none is counted between a compound's cations, and only one for an H on a non-metal. Bader's charges scatter by about 0.1 e between like atoms.", "kicked_mass_Da": 35.5, "depth_of_the_Cl_under_the_highest_atom_Å": 1.02, "bonds_to_the_rest_Å": {"Cl–Ti": [2.44, 2.61, 2.93]}, "Bader_charges_e": {"the_kicked_Cl": -0.7, "mean_of_the_atoms_that_hold_it": {"Ti": 1.66}}}, "frozen_removal_energy": {"about": "The energy to take the kicked atoms far away with every atom frozen, theirs and the slab's, as single points on the r²SCAN structure. The slab and the free atoms are each neutral, and each the lowest that a few starting spins led to. The other methods start from r²SCAN's electronic states, and only rVV10 has long-range dispersion. Nothing relaxes, so it's more than a desorption energy.", "eV": {"r²SCAN": 4.85, "r²SCAN+rVV10": 5.04, "PBEsol": 4.98, "RPBE": 4.29}, "the_methods": "agree that it costs energy", "spread_eV": 0.75, "spread_%_of_r²SCAN's": 15.4, "moments_in_r²SCAN_μB": {"free Cl": 1, "the slab that is left": 0.0}}, "trials_in_r²SCAN": [{"kick_eV": 4.823, "outcome": "Cl comes clear, but would fall back", "after_fs": 119, "steps_calculated": 48, "highest_rise_Å": 3.62, "kinetic_energy_along_the_normal_eV": 0.67, "binding_that_remains_eV": 0.89, "spare_eV": -0.22, "drift_of_the_total_energy_%_of_the_kick": 0.2}, {"kick_eV": 5.088, "outcome": "Cl leaves", "after_fs": 98, "steps_calculated": 41, "highest_rise_Å": 3.38, "kinetic_energy_along_the_normal_eV": 1.03, "binding_that_remains_eV": 1.01, "spare_eV": 0.0, "gained_by_changes_of_spin_state_eV": 0.02, "drift_of_the_total_energy_%_of_the_kick": 0.3}, {"kick_eV": 5.368, "outcome": "Cl leaves", "after_fs": 90, "steps_calculated": 39, "highest_rise_Å": 3.34, "kinetic_energy_along_the_normal_eV": 1.3, "binding_that_remains_eV": 1.02, "spare_eV": 0.27, "drift_of_the_total_energy_%_of_the_kick": 0.3}, {"kick_eV": 7.084, "outcome": "Cl leaves", "after_fs": 67, "steps_calculated": 37, "highest_rise_Å": 3.29, "kinetic_energy_along_the_normal_eV": 3.06, "binding_that_remains_eV": 1.05, "spare_eV": 2.01, "drift_of_the_total_energy_%_of_the_kick": 0.0}], "the_slowest_flight_that_left": {"about": "In r²SCAN, after the kick of 5.088 eV. The rise, the kinetic energy and the pull are along the normal, for the centre of mass of the kicked atoms with any ligands that hung on them, less any that have broken away. Their moment is that within the PAW spheres, which hold only part of it.", "columns": ["fs", "rise_Å", "kinetic_energy_eV", "the_cell's_potential_energy_eV", "pull_back_eV_per_Å", "moment_μB"], "rows": [[9.98, 0.52, 4.54, 0.54, 1.73, 0.0], [21.4, 1.05, 3.51, 1.52, 1.94, 0.0], [34.53, 1.58, 2.56, 2.42, 1.6, 0.0], [47.16, 2.02, 1.94, 3.02, 1.23, 0.0], [63.93, 2.52, 1.43, 3.53, 0.78, 0.0], [83.58, 3.04, 1.13, 3.81, 0.43, 0.0]], "hardest_pull_eV_per_Å": 1.98, "at_a_rise_of_Å": 0.78, "as_Cl_comes_clear": {"angle_from_the_normal_deg": 15, "kinetic_energy_of_its_sideways_motion_eV": 0.07, "kinetic_energy_of_the_slab_eV": 0.14, "largest_move_of_an_atom_of_the_slab_Å": 0.18}}, "least_energy_of_a_particle_that_could_give_the_kick": {"about": "By the kinematics of one elastic head-on collision, from the r²SCAN threshold. They hold only for one direct hit from behind the atom, as by an electron that has crossed a thin foil, and aren't thresholds for a plasma's ions.", "an_ion_eV": {"He": 14.0, "Ne": 5.5, "Ar": 5.11, "Kr": 6.09, "Xe": 7.6}, "an_electron_keV": 76.5}, "tests_of_the_method": {"The frozen removal energy in r²SCAN on a shifted 4×4 mesh": {"eV": 4.83, "difference_eV": -0.01, "difference_%": -0.2}}, "structure": {"about": "In Å, with atoms counted from 0.", "cell": [[8.449, 0.0, 0.0], [0.0, 8.449, 0.0], [0.0, 0.0, 22.9]], "symbols": ["Ti", "Ti", "Ti", "Ti", "Ti", "Ti", "Ti", "Ti", "N", "N", "N", "N", "N", "N", "N", "N", "Ti", "Ti", "Ti", "Ti", "Ti", "Ti", "Ti", "Ti", "N", "N", "N", "N", "N", "N", "N", "N", "Ti", "Ti", "Ti", "Ti", "N", "N", "N", "Ti", "Ti", "Ti", "Ti", "N", "N", "Ti", "Ti", "Ti", "Ti", "N", "N", "N", "Ti", "Ti", "Ti", "Ti", "N", "N", "N", "N", "N", "N", "Cl", "Cl", "Cl", "Cl", "Cl", "Cl"], "positions": [[2.112, 4.224, 2.0], [4.224, 6.336, 2.0], [2.112, 0.0, 2.0], [4.224, 2.112, 2.0], [6.336, 4.224, 2.0], [0.0, 6.336, 2.0], [6.336, 0.0, 2.0], [0.0, 2.112, 2.0], [4.224, 4.224, 2.0], [6.336, 6.336, 2.0], [4.224, 0.0, 2.0], [6.336, 2.112, 2.0], [0.0, 4.224, 2.0], [2.112, 6.336, 2.0], [0.0, 0.0, 2.0], [2.112, 2.112, 2.0], [4.224, 4.224, 4.112], [6.336, 6.336, 4.112], [4.224, 0.0, 4.112], [6.336, 2.112, 4.112], [0.0, 4.224, 4.112], [2.112, 6.336, 4.112], [0.0, 0.0, 4.112], [2.112, 2.112, 4.112], [6.336, 4.224, 4.112], [0.0, 6.336, 4.112], [6.336, 0.0, 4.112], [0.0, 2.112, 4.112], [2.112, 4.224, 4.112], [4.224, 6.336, 4.112], [2.112, 0.0, 4.112], [4.224, 2.112, 4.112], [6.408, 4.238, 6.154], [-0.006, 6.291, 6.302], [2.04, 4.237, 6.322], [4.233, 6.3, 6.488], [2.115, 6.333, 6.288], [4.241, 4.239, 6.323], [6.335, 6.326, 6.311], [0.067, 8.499, 8.275], [2.013, 6.33, 8.422], [4.091, 4.209, 8.468], [6.431, 6.574, 8.45], [4.234, 6.318, 8.534], [-0.003, 4.216, 6.206], [6.331, -0.003, 6.28], [0.0, 2.151, 6.14], [2.119, -0.016, 6.239], [4.227, 2.162, 6.247], [2.104, 2.116, 6.272], [4.223, -0.009, 6.274], [6.344, 2.134, 6.267], [4.152, -2.065, 10.51], [2.176, 2.119, 8.324], [4.166, 0.013, 8.409], [6.227, 1.955, 8.296], [2.087, 0.014, 8.323], [4.213, 2.108, 8.335], [0.009, 0.008, 6.234], [-0.008, -1.906, 8.301], [2.186, 4.182, 8.337], [-2.102, 8.497, 8.409], [6.772, 4.164, 8.895], [6.477, -1.916, 10.987], [4.173, -4.404, 10.955], [0.174, 1.801, 9.97], [1.811, -2.123, 10.893], [4.073, 0.28, 10.897]], "held_atoms": [0, 1, 2, 3, 4, 5, 6, 7, 8, 9, 10, 11, 12, 13, 14, 15, 16, 17, 18, 19, 20, 21, 22, 23, 24, 25, 26, 27, 28, 29, 30, 31], "kicked_atoms": [65], "direction_of_the_kick": [0, 0, 1], "moves_of_over_0.2_Å_by_the_end_of_the_trial_at_5.088_eV": {"Cl 65": [0.13, -0.41, 3.38]}}, "notes_on_the_results": {"doubts": ["At 4.823 eV much binding remained where the trajectory stopped, 0.89 eV (18% of the kick). That usually means that the fragment still shares charge with the slab, which r²SCAN exaggerates. Any further loss to the slab is neglected.", "At 5.088 eV much binding remained where the trajectory stopped, 1.01 eV (20% of the kick). That usually means that the fragment still shares charge with the slab, which r²SCAN exaggerates. Any further loss to the slab is neglected."]}, "run_times": ["r²SCAN relaxation in VASP (68 atoms): 1,006 s on 32 vCPUs (Intel Xeon).", "single point in VASP (r²SCAN), 8 runs (67 to 68 atoms): 207 to 785 s each on 32 vCPUs (AMD EPYC, Intel Xeon).", "single points of a free atom or molecule in VASP, in several spin states (r²SCAN) (1 atoms): 31 s on 16 vCPUs (AMD EPYC).", "a leg of a r²SCAN trajectory in VASP, 5 runs (68 atoms): 883 to 5,543 s each on 32 vCPUs (AMD EPYC, Intel Xeon).", "single points in VASP (r²SCAN, r²SCAN+rVV10, PBEsol, RPBE), 2 runs (67 to 68 atoms): 332 to 373 s each on 32 vCPUs (AMD EPYC, Intel Xeon).", "single points of a free atom or molecule in VASP, in several spin states (r²SCAN, r²SCAN+rVV10, PBEsol, RPBE) (1 atoms): 41 s on 16 vCPUs (AMD EPYC).", "r²SCAN single point in VASP, with Bader's charges by critic2 (68 atoms): 271 s on 32 vCPUs (AMD EPYC)."]}